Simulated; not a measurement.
{"formula": "Na2NpI8", "space_group": "C2/m", "property": "magnetic ground state among collinear orders", "method": {"name": "r²SCAN+rVV10", "program": "dft", "known_error": "On compounds of Ce, Yb and the actinides in our tests, it told rightly whether a magnet has a net moment or is an antiferromagnet in 29 of 41, and gave moments to 30 of 43 that have no magnetic order."}, "notes": ["The moments are spins alone, and a site's is that within a sphere whose radius is about 0.4 of its atom's shortest bond.", "A label such as I1 counts that element's sites, in the structure's order.", "The values with spin–orbit coupling rest on a further run, with no atom moved and the spins started along c. All the others leave it out. A small change in an actinide's spin doesn't show that the coupling matters little.", "The polarisation is averaged over about 0.1 eV.", "A partly filled 5f shell has several states in r²SCAN, and a calculation can end in one that is up to 0.1 eV per atom above the lowest, with another gap and another ranking of the magnetic orders.", "The moments on neptunium are the spins alone, without the orbital moment, which opposes the spin and is usually as large or larger. The real moments on neptunium, and their order, may be quite different, or they may vanish.", "r²SCAN+rVV10 can give a metal moments that are too large, or that the real one lacks, and can choose the wrong order."], "caution": "Some of these results are doubtful; see the notes after them.", "values": {"magnetic_order": "ferromagnetic", "kind_of_order_is_decided_in_this_method": false, "net_moment_μB_per_formula_unit": 2.37, "magnetisation_T": 0.058, "site_moments_μB": {"Np": 3.11, "I1": -0.09, "I3": -0.12}, "spin_polarisation_at_fermi_level_percent": 78, "with_spin_orbit": {"sizes_of_spin_moments_μB": {"Np": 2.92}, "net_spin_moment_μB_per_formula_unit": 2.33}, "without_it_on_the_same_k_points": {"sizes_of_spin_moments_μB": {"Np": 3.09}, "net_spin_moment_μB_per_formula_unit": 2.24}, "list_of_orders": [{"order": "spins opposed in none of the Np–Np pairs at 6.28 Å and all at 8.88 Å", "energy_meV_per_magnetic_atom": -147}, {"order": "spins opposed in none of the Np–Np pairs at 6.28 Å and half at 8.88 Å", "energy_meV_per_magnetic_atom": -146}, {"order": "spins opposed in all of the Np–Np pairs at 6.28 Å and all at 8.88 Å", "energy_meV_per_magnetic_atom": -104}, {"order": "spins opposed in all of the Np–Np pairs at 6.28 Å and half at 8.88 Å", "energy_meV_per_magnetic_atom": -104}, {"order": "parallel spins", "energy_meV_per_magnetic_atom": 0}]}, "structure": {"cell": {"a": 13.292, "b": 11.73, "c": 6.281, "beta": 103.94}, "sites": [["Na", "4i", 0.282, 0, 0.8966], ["Np", "2a", 0, 0, 0], ["I", "4i", 0.2001, 0, 0.3443], ["I", "4i", 0.4936, 0, 0.7451], ["I", "8j", 0.1006, 0.1824, 0.7943]], "relaxed_in": "r²SCAN+rVV10", "starting_structure": "a calculated one from the Alexandria database"}, "ground_state": {"method": "r²SCAN+rVV10", "program": "dft", "energy_above_hull_meV_per_atom": 118}, "notes_on_the_results": {"notes": ["By their coarse meshes of k-points, the list's energies can be several meV off.", "The magnetic order is undecided, since the states that were compared may fill their orbitals differently. The values are for the one that ends lowest.", "This is the lowest state found from ten collinear starts. The list's distances and energies, per Np, are from rougher runs with fewer k-points, on the structure relaxed from parallel spins. With the two compared states relaxed and with the full k-points, the best other state lies 15.1 meV per Np higher. The list leaves out further states, from +42 up.", "The rougher runs and the final ones disagree by far more than their k-points explain, so they probably reached different fillings of the orbitals. So the differences from parallel spins in the list aren't couplings of the spins, and the order is in doubt.", "r²SCAN puts the filled 5f levels of neptunium too high and the empty ones too low, which can close a gap, and then makes its magnetic order and spin polarisation unreliable. Such salts are usually insulators, so the real crystal may well have a gap."]}}